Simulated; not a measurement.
{"series": "Ir(acac)(CO)2* + O* → Ir(acac)(CO)* + CO2* (acac is acetylacetonate, C5H7O2) on Ir(111)", "what_changes": "the layer that covers the face", "about": "These values are gathered from the members' own records, and the series may have further members that aren't given here. A pair of members is compared in the methods that have both. The methods disagree on it if two put it in opposite orders, each by more than any stated margin, and it's otherwise too close to tell if one is within that margin. Signs are counted likewise. A percentage is null where the mean size is within the margin. Agreement between methods doesn't show that they're right.", "quantities": [{"quantity": "the top above the reactants, in eV", "methods_and_checks": ["Plane-wave PAW DFT. rev-vdW-DF2 made the structures and vibrations, from starts that learned potentials proposed, and r²SCAN+rVV10, optB88-vdW and RPBE are single points on those structures. optB88-vdW is close kin to rev-vdW-DF2, so their agreement shows little. RPBE has no dispersion, so it binds large fragments too weakly, to the slab and to each other. A star marks what is adsorbed. Energies are electronic, with no zero-point energy unless they say so. PET-MAD ran with D3 dispersion. A covered cell keeps its whole layer, and no barrier to getting through that is counted. Against 15 barriers of small molecules on Ru, Rh, Ir and NiAl, derived from measurements (three are those of functionals that match molecular beams, one of them RPBE), the mean absolute error was 0.41 eV (46% of the mean size) in rev-vdW-DF2, 0.50 (55%) in r²SCAN+rVV10, 0.35 (39%) in optB88-vdW and 0.16 (18%) in RPBE. On average rev-vdW-DF2 put the 7 from the gas 0.56 eV (77%) too low, the 5 splittings on the surface 0.29 eV (31%) too low and the 3 recombinations 0.28 eV (22%) too high. In rev-vdW-DF2, 29 differences between them of over 0.2 eV (0.87 on average) were 58% off, and 86% had the right sign. So rev-vdW-DF2 missed our pass mark (0.2 eV and 25%, with differences under 50% off and 85% right in sign). RPBE met it. Trends between faces are barely tested. No measured case had a halogen, a precursor or a large ligand, or was on Mo or a silicide. That check is of clean faces. Among spectators only two values were checked, water's binding among O on Ru and CO's barrier to burning among O on Rh (with 0.44 of a layer, against the measured 0.5), and the mean absolute error was 0.18 eV (20% of the mean size) in rev-vdW-DF2, 0.33 (37%) in r²SCAN+rVV10, 0.18 (21%) in optB88-vdW and 0.27 (30%) in RPBE. These are too few for a pass."], "members": [{"member": "none", "r²SCAN+rVV10": 1.59, "optB88-vdW": 1.56, "RPBE": 2.08}, {"member": "O*, 12 in the cell, or 7.4 a nm²", "note": "Its own record lists doubts.", "rev-vdW-DF2": 1.72, "r²SCAN+rVV10": 1.86, "optB88-vdW": 1.62, "RPBE": 1.54}]}]}